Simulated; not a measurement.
{"formula": "MgFeInO4", "space_group": "Imma", "property": "magnetic ground state among collinear orders", "method": {"name": "r²SCAN+U (U = 2.5 eV on Fe)", "program": "dft", "known_error": "On oxides and halides with a U in our tests, it told rightly whether a magnet has a net moment or is an antiferromagnet in 158 of 184, missed measured ordered moments by 0.3 μB on average, and gave an order to 10 of 11 that really have none. Its competing phases and elements may have used one too. Put on one zero, their energies agreed within 0.13 meV per atom in nine of ten, but about one magnetic run in fifty ended in another state."}, "notes": ["The moments are spins alone, and a site's is that within a sphere whose radius is about 0.4 of its atom's shortest bond.", "A label such as O1 counts that element's sites, in the structure's order.", "In our tests on oxides, the gap in r²SCAN with a U missed measured ones by 0.5 eV on average, and was about as often too wide as too narrow."], "caution": "Some of these results are doubtful; see the notes after them.", "values": {"magnetic_order": "antiferromagnetic", "kind_of_order_is_decided_in_this_method": true, "net_moment_μB_per_formula_unit": 0.0, "site_moments_μB": {"Fe": [3.86, -3.86], "O1": [0.14, -0.14], "O2": [0.12, -0.12]}, "list_of_orders": [{"order": "the ground state's order (spins opposed in all of the Fe–Fe pairs at 3.68 Å and none at 3.81 Å)", "energy_meV_per_magnetic_atom": -19.9}, {"order": "spins opposed in half of the Fe–Fe pairs at 3.68 Å and half at 3.81 Å", "energy_meV_per_magnetic_atom": -17.7}, {"order": "spins opposed in all of the Fe–Fe pairs at 3.68 Å and half at 3.81 Å", "energy_meV_per_magnetic_atom": -17.3}, {"order": "spins opposed in none of the Fe–Fe pairs at 3.68 Å and all at 3.81 Å", "energy_meV_per_magnetic_atom": -16.5}, {"order": "parallel spins", "energy_meV_per_magnetic_atom": 0}]}, "structure": {"cell": {"a": 6.074, "b": 6.185, "c": 8.61}, "sites": [["Mg", "4c", 0.25, 0.25, 0.25], ["Fe", "4e", 0, 0.25, 0.6294], ["In", "4a", 0, 0, 0], ["O", "8h", 0, 0.0105, 0.2498], ["O", "8i", 0.2479, 0.25, 0.0069]], "relaxed_in": "r²SCAN+U (U = 2.5 eV on Fe)", "starting_structure": "a calculated one from the Alexandria database"}, "ground_state": {"method": "r²SCAN+U", "program": "dft", "energy_above_hull_meV_per_atom": 54}, "notes_on_the_results": {"notes": ["By their coarse meshes of k-points, the list's energies can be several meV off.", "Spins are opposed in all of the Fe–Fe pairs at 3.68 Å and in none at 3.81 Å. The spins form alternating (100) layers, 3.0 Å apart.", "This is the lowest state found from ten collinear starts. The list's distances and energies, per Fe, are from rougher runs with fewer k-points, on the structure relaxed from parallel spins. With the full k-points, and relaxed only where that promised a gain, this state lies 19.9 meV per Fe below parallel spins. Relaxing this order promised next to no gain, so its structure is the one to which the parallel start relaxed. The list leaves out further states, from −16.2 up."]}}